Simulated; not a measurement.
{"formula": "Ti4GeSiN2", "space_group": "P-6m2", "property": "plasma frequency and Fermi velocity", "method": {"name": "r²SCAN", "program": "The DFT code and BoltzTraP2 26.3.1", "known_error": "In our tests on 28 metals, its plasma frequencies missed the measured ones by 13% in the median and were mostly too high, most of all in the magnets Fe and FeSn, at 1.7 and 2.6 times the measured."}, "notes": ["BoltzTraP2 interpolated the bands from 480 irreducible k-points. The sums over the Fermi surface are at 300 K, without spin–orbit coupling. The plasma frequency is Drude's, unscreened. All electrons are taken to have one mean free path λ, which isn't calculated. Correlations that make electrons heavier are left out."], "structure": {"cell": {"a": 2.998, "c": 12.832}, "sites": [["Ti", "2g", 0, 0, 0.3435], ["Ti", "2h", "1/3", "2/3", 0.1613], ["Ge", "1a", 0, 0, 0], ["Si", "1d", "1/3", "2/3", 0.5], ["N", "2i", "2/3", "1/3", 0.2519]], "relaxed_in": "r²SCAN", "starting_structure": "a calculated one from the Open Quantum Materials Database"}, "values": {"plasma_frequency_eV": 5.03, "rms_fermi_velocity_1e5_m_per_s": 5.47, "resistivity_times_mean_free_path_1e-16_ohm_m2": 11.5, "lowest_plasma_frequency_eV": 3.05, "highest_plasma_frequency_eV": 5.77, "resistivity_times_mean_free_path_along_best_axis_1e-16_ohm_m2": 8.96, "resistivity_times_mean_free_path_along_worst_axis_1e-16_ohm_m2": 26.4}, "ground_state": {"method": "r²SCAN", "program": "dft", "energy_above_hull_meV_per_atom": 44, "magnetic_order": "none"}, "notes_on_the_results": {"notes": ["The plasma frequency is 5.77 eV in the ab plane and 3.05 along c, with a root mean square of 5.03. On their own k-mesh, these sums have 0.40 states per eV and atom at the Fermi level.", "The resistivity times λ is 8.96 × 10⁻¹⁶ Ω m² in the ab plane and 26.4 along c, with a harmonic mean of 11.5."]}, "run_times": {"this_property": ["r²SCAN single point with band energies, 2 runs (8 atoms, 507 k-points): 17 s (bands at 90 k-points) and 21 s (bands at 156 k-points) on 4 vCPUs (AMD EPYC).", "r²SCAN single point with band energies, 3 runs (8 atoms, 507 k-points): from 11 s (bands at 480 k-points) to 14 s (bands at 320 k-points) on 16 vCPUs (AMD EPYC), summing to 36 s.", "BoltzTraP2, band interpolation and Boltzmann transport, 3 runs (8 atoms, 7 bands): from 9 s (90 irreducible k-points) to 10 s (480 irreducible k-points) on 4 vCPUs (AMD EPYC), summing to 28 s.", "Together these used 14 vCPU-minutes."]}}